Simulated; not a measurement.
{"formula": "Ca3InN", "space_group": "Pm-3m", "property": "optical response and colour of a metal", "method": {"name": "r²SCAN", "program": "dft", "known_error": "In our tests on 21 metals, its reflectance near 633 nm missed the measured one by 4 percentage points in the median, but by 19 to 28 in copper, TiN and AuAl₂, and in an earlier test by 38 in VN."}, "notes": ["The spectrum is that of independent particles, without local fields or spin–orbit coupling. The free electrons' damping isn't calculated, but taken as 0.1 eV. The transitions between bands are smeared by 0.1 eV, and their lifetimes, which would smooth peaks and dips, are left out.", "A reflectance is a flat surface's at normal incidence, and the colour is that of its mirror reflection in daylight. They and ε are means over polarisations. The film is free-standing and has that mean ε, and the sunlight is AM1.5G. The sphere is far smaller than the wavelength, and a value for a range is a mean over photon energy. The dip is the lowest clear local minimum from 390 to 750 nm, and its place is only rough.", "The lowest plasmon is taken as the first energy at which ε₁ rises through zero with an ε₂ under 2, or under 5 if that zero is sharp. The strongest peak of energy loss can lie far higher."], "structure": {"cell": {"a": 4.926}, "sites": [["Ca", "3c", 0, 0.5, 0.5], ["In", "1a", 0, 0, 0], ["N", "1b", 0.5, 0.5, 0.5]], "relaxed_in": "r²SCAN", "starting_structure": "a calculated one from the Alexandria database"}, "values": {"unscreened_plasma_energy_of_free_electrons_eV": 3.8, "lowest_plasmon_eV": 6.97, "interband_onset_eV": null, "reflectance_percent": {"450 nm": 16, "550 nm": 26, "633 nm": 32, "650 nm": 31}, "permittivity_at_633_nm": {"ε1": 1.0, "ε2": 6.4}, "dip_in_reflectance": {"wavelength_nm": 470, "reflectance_percent": 15}, "interband_ε2": {"0.5 eV": 22, "0.75 eV": 8.7, "1 eV": 5.8, "1.25 eV": 4.8, "1.5 eV": 5.6, "2 eV": 6.2, "3 eV": 2.8, "5 eV": 3.5}, "colour_CIELAB": {"L*": 58, "a*": 8, "b*": 18, "C*": 20}, "sunlight_absorbed_by_an_opaque_piece_percent": 60, "daylight_through_a_10_nm_film_percent": 64, "absorption_of_a_small_sphere_in_water_um2_per_um3": {"400 to 700 nm": 20, "700 to 1350 nm": 18}, "mean_interband_ε2_from_800_to_2500_nm": 7.7}, "ground_state": {"method": "r²SCAN", "program": "dft", "energy_above_hull_meV_per_atom": 52, "magnetic_order": "none"}, "notes_on_the_results": {"notes": ["The mean ε₁ first rises through zero at 1.45 eV, but with an ε₂ of 5.6 that is too damped to count as a plasmon. The lowest zero that is sharp, or has little loss, is the plasmon at 6.97 eV.", "Up to 8 eV, the mean ε₂ of the transitions between bands has 5 peaks, of which the lowest in energy and the most prominent are 24 at 0.4 eV, 6.4 at 1.6 eV, 15 at 3.7 eV and 4.6 at 5.7 eV. It is already over 1 at 0.3 eV, the lowest energy that is looked at, so no onset is given. A clear window, in which it stays under 1 just above the plasmon, is looked for only where the plasmon lies under 5 eV.", "Between 0.5 and 5 eV, a small sphere of it in water absorbs with its most prominent peak at 4.36 eV, where its cross-section for each volume is 117 μm² per μm³ and ε is −3.1 + 3.9i. The sphere's plasmon needs ε₁ near −3.5 and a small ε₂."]}, "run_times": {"this_property": ["r²SCAN single point with independent-particle optics (5 atoms, 500 k-points, 74 bands, k·p interpolation between the k-points): 24 s on 4 vCPUs (AMD EPYC)."]}}